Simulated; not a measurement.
{"material": "amorphous SiO₂/largely crystalline HfO₂ with an oxide layer of 75% Te and 25% Dy", "family": "dipole layers between amorphous silica and largely crystalline hafnia", "design": {"dopant": "Te", "codopant": "Dy", "share": 25}, "added_cations_1e14_per_cm2": {"Dy": 1.81, "Te": 5.44}, "method": "Learned potentials made this structure. NEP89 quenched the two films, and PET-MAD relaxed them, and then, with every mass set to 25 u, melted the middle of the stack at 5000 K, held it at 3200 K for 4.5 ps, cooled it to 1400 K in 9 ps and then to 100 K, and relaxed it. r²SCAN in our DFT code at 500 eV (PAW, Γ point, dipole correction) then relaxed it for up to 12 steps, towards 0.12 eV/Å. Atoms tagged 0 stayed where the potentials put them, and those tagged 2 moved as one body. The undoped stacks' and crystalline oxides' values were calculated beforehand in our DFT code, with the same PAW files. A threshold shift is the vacuum step of a blank, which is the same stack with a layer of HfO₂, less this stack's. The learned potential is poor for open 4f shells, so it melted Y in place of Dy, and only the DFT relaxation tells the two apart. There Dy is trivalent, with its 4f electrons held in the core, so their levels are left out of the gap.", "check_against_measurements": "This method missed its check: for six elements, differences between mean shifts were 0.32 V off, where 0.25 was allowed and predicting no change gives 0.44. That supports a large change's direction, and not its size. The other quantities are unchecked. Measured with Dy alone, in other stacks: about −0.25 V from a 1 nm cap, of which an unknown share reached the interface (Van Elshocht et al., Journal of Vacuum Science and Technology B 27, 209, 2009). No measured shift was compared for Te.", "limits": "There is no silicon channel, gate metal or fixed charge, and the layer was put at the interface by hand. The potentials have no explicit long-range electrostatics. PET-MAD's energies favour large dipoles more than r²SCAN's do, so it probably exaggerates differences between layers. The slab's free faces can set its gap. The melt's height is fixed by an assumed volume for each oxide, which the added thickness mostly repeats.", "note": "This is one small glass. Its step scatters from glass to glass by 0.6 to 1.2 V, depending on the layer, so only the mean of many is a prediction. A state's shares are as our DFT code divides it among the atoms, and another division would give other shares.", "caution": "Some of these results are doubtful; see the notes after them.", "zero_of_the_shifts": "The blank only adds HfO₂ to HfO₂, which should shift nothing, yet its vacuum step lies 0.26 ± 0.05 V from that of the stack with no layer, for an unknown cause. So the zero of these shifts is unsure by about that much, and those from the blank were mostly more negative than the measured ones.", "threshold_shift_of_all_cells_V": {"mean": -0.775, "standard_error": 0.076, "cells": 127, "mean_from_the_stack_with_no_layer": -0.503}, "r2SCAN": {"vacuum_step_hafnia_less_silica_eV": -0.72, "slab_gap_eV": 3.795, "highest_filled_state_shares": {"O": 0.93, "Si": 0.0, "Hf": 0.06, "Dy": 0.0, "Te": 0.01}, "lowest_empty_state_shares": {"O": 0.47, "Si": 0.02, "Hf": 0.01, "Dy": 0.02, "Te": 0.49}, "threshold_shift_V": -0.92, "largest_force_left_eV_per_angstrom": 0.226, "dopants": {"Dy": {"effective_coordination_number": 5.13, "oxygen_bond_angstrom": 2.249, "share_of_its_oxygens_on_Si": 0.46, "share_of_its_oxygens_on_Hf": 0.23}, "Te": {"effective_coordination_number": 3.19, "oxygen_bond_angstrom": 1.91, "share_of_its_oxygens_on_Si": 0.4, "share_of_its_oxygens_on_Hf": 0.4}}, "Si_O_Si_bridges": 42, "oxygens_on_one_Si": 12, "O_O_bonds": 0}, "HSE06_on_that_structure": {"vacuum_step_hafnia_less_silica_eV": -0.777, "slab_gap_eV": 4.832}, "structure_from_the_learned_potentials": {"cell_angstrom": [10.5, 10.5, 30.0], "elements": "O O Si O Si O Si O O O O Si O Si O O Si O O O O O O Si O O O O Si O O O Si Si Si O O Si O O Si O Si O O Si Si O O Si O Si Si O Si Si O O O O O O O O O O O Si O O Si Si O O Hf Hf O O O Hf Hf O O O O Hf Hf O Hf O Hf Hf O O O O O O O Hf Hf O O O O O O O O O Hf Hf O O O Hf Hf O O Hf O Hf O O O O Hf O Hf Hf O Hf Hf O O O O O Hf O Hf O O O O Dy Dy O O Te O O Te O O Te O O O O Te O Te Te O O O", "tags": "00001100111011010101000000110000100001011011001110101111010001100100101011122122111212212221211121221111211112211212122221222111222112221212122111111111111111111111111", "positions_angstrom": [[2.664, 7.051, 7.537], [5.564, 3.476, 8.008], [6.219, 0.589, 7.038], [2.446, 10.055, 8.948], [5.393, 4.732, 13.586], [6.394, 1.053, 10.752], [6.163, 3.412, 6.508], [1.375, 8.033, 5.504], [5.617, 10.012, 12.898], [6.562, 6.036, 9.992], [3.78, 2.015, 15.362], [8.824, 4.387, 7.326], [5.249, 6.132, 14.345], [6.215, 4.52, 10.605], [7.292, 1.156, 8.15], [1.347, 7.117, 12.629], [5.41, 6.345, 6.014], [3.864, 7.098, 9.902], [6.736, 7.254, 5.705], [0.244, 0.083, 10.053], [0.376, 8.959, 7.756], [8.032, 5.595, 8.006], [9.531, 3.603, 8.566], [0.558, 3.048, 8.588], [3.46, 4.846, 8.587], [6.916, 9.828, 6.304], [6.336, 4.88, 12.204], [7.221, 3.417, 9.994], [0.179, 8.973, 6.157], [4.008, 6.889, 5.32], [3.392, 2.081, 8.608], [5.607, 4.732, 5.691], [1.088, 0.864, 13.258], [7.649, 8.38, 6.496], [3.836, 6.4, 8.464], [9.908, 4.815, 6.185], [5.872, 1.86, 6.041], [10.358, 1.48, 10.703], [5.21, 6.528, 7.613], [1.08, 8.328, 10.379], [10.222, 2.521, 15.53], [7.77, 8.082, 8.106], [4.373, 8.171, 10.978], [7.678, 9.212, 11.44], [9.162, 8.438, 5.858], [3.307, 0.58, 7.986], [7.858, 6.749, 9.085], [10.472, 1.553, 12.31], [2.528, 1.501, 12.952], [0.934, 4.253, 6.08], [7.206, 8.035, 14.171], [4.21, 3.451, 8.872], [7.39, 1.806, 9.705], [9.961, 1.848, 18.942], [0.97, 9.441, 9.202], [6.333, 10.045, 11.395], [0.987, 2.714, 5.458], [4.761, 3.778, 10.388], [1.383, 4.032, 7.609], [1.86, 5.415, 5.447], [4.829, 0.07, 7.734], [0.83, 2.704, 10.14], [8.854, 1.612, 10.27], [2.594, 0.757, 6.531], [7.766, 3.491, 6.526], [8.929, 6.926, 10.224], [0.278, 0.039, 5.651], [2.464, 6.873, 5.917], [5.343, 7.44, 12.116], [0.528, 1.597, 7.84], [1.567, 8.534, 11.924], [1.073, 1.298, 6.31], [6.882, 0.323, 17.33], [4.821, 5.19, 18.965], [8.953, 5.267, 20.514], [2.504, 8.636, 24.259], [1.034, 8.639, 22.865], [1.287, 5.731, 14.778], [9.005, 8.647, 22.658], [2.506, 1.634, 24.258], [9.086, 8.645, 20.552], [10.132, 10.318, 21.052], [7.106, 1.942, 19.914], [1.359, 10.387, 24.68], [9.961, 3.889, 14.746], [2.506, 5.132, 24.256], [10.422, 3.385, 23.143], [9.908, 3.425, 20.957], [7.759, 5.138, 24.243], [3.804, 6.885, 24.629], [5.168, 6.887, 23.153], [3.364, 1.566, 20.511], [3.802, 10.385, 24.634], [2.21, 1.904, 18.773], [5.263, 9.328, 10.34], [10.129, 5.104, 18.834], [9.005, 1.637, 22.661], [4.847, 3.417, 20.956], [1.037, 5.135, 22.86], [5.166, 10.386, 23.156], [3.466, 5.056, 20.57], [7.286, 4.827, 19.575], [3.89, 10.048, 17.142], [2.223, 3.306, 20.873], [3.751, 8.64, 22.673], [9.055, 6.278, 16.357], [10.29, 6.871, 20.931], [2.107, 4.988, 19.011], [4.741, 1.636, 18.928], [6.281, 8.638, 22.86], [5.17, 3.386, 23.153], [0.232, 5.218, 16.369], [7.817, 10.03, 19.947], [6.283, 1.635, 22.866], [5.198, 8.61, 19.22], [10.424, 6.887, 23.142], [3.577, 8.683, 20.552], [9.056, 6.89, 24.611], [6.613, 10.384, 24.678], [7.758, 8.638, 24.245], [9.009, 5.138, 22.658], [6.138, 6.728, 19.414], [1.358, 3.387, 24.68], [9.054, 10.389, 24.621], [3.755, 1.633, 22.672], [4.989, 10.461, 21.009], [0.847, 3.273, 19.279], [5.966, 3.419, 14.358], [7.76, 1.635, 24.249], [10.42, 10.389, 23.146], [3.803, 3.382, 24.629], [5.999, 0.032, 19.17], [8.936, 1.41, 20.474], [6.283, 5.138, 22.859], [6.614, 3.39, 24.674], [1.361, 6.884, 24.674], [4.948, 6.789, 21.056], [9.053, 3.388, 24.614], [1.098, 6.73, 19.182], [3.755, 5.132, 22.672], [5.919, 3.362, 19.138], [1.037, 1.638, 22.864], [6.615, 6.888, 24.672], [7.748, 7.08, 20.591], [9.361, 6.198, 13.244], [7.814, 7.157, 12.053], [2.381, 1.132, 16.775], [3.897, 4.052, 13.193], [1.031, 9.765, 12.886], [8.711, 8.01, 16.962], [8.87, 1.761, 16.018], [2.451, 6.891, 20.734], [2.804, 8.497, 16.839], [1.38, 9.63, 16.42], [7.109, 7.52, 17.753], [5.39, 8.195, 13.949], [2.452, 8.296, 18.727], [2.48, 10.305, 20.619], [6.611, 3.114, 17.224], [9.747, 8.039, 18.639], [4.308, 2.177, 13.582], [1.21, 6.737, 17.154], [0.521, 5.434, 13.082], [6.93, 1.714, 16.048], [3.167, 8.776, 11.855], [0.636, 3.13, 16.812], [0.678, 1.356, 14.813]]}, "structure_after_r2SCAN": {"cell_angstrom": [10.5, 10.5, 30.0], "elements": "O O Si O Si O Si O O O O Si O Si O O Si O O O O O O Si O O O O Si O O O Si Si Si O O Si O O Si O Si O O Si Si O O Si O Si Si O Si Si O O O O O O O O O O O Si O O Si Si O O Hf Hf O O O Hf Hf O O O O Hf Hf O Hf O Hf Hf O O O O O O O Hf Hf O O O O O O O O O Hf Hf O O O Hf Hf O O Hf O Hf O O O O Hf O Hf Hf O Hf Hf O O O O O Hf O Hf O O O O Dy Dy O O Te O O Te O O Te O O O O Te O Te Te O O O", "tags": "00001100111011010101000000110000100001011011001110101111010001100100101011122122111212212221211121221111211112211212122221222111222112221212122111111111111111111111111", "positions_angstrom": [[2.664, 7.051, 7.537], [5.564, 3.476, 8.008], [6.219, 0.589, 7.038], [2.446, 10.055, 8.948], [5.378, 4.508, 13.565], [6.55, 0.896, 10.82], [6.163, 3.412, 6.508], [1.375, 8.033, 5.504], [5.757, 9.803, 12.958], [6.644, 5.98, 10.034], [3.978, 1.46, 15.138], [8.824, 4.387, 7.326], [5.22, 5.913, 14.335], [6.239, 4.454, 10.609], [7.292, 1.156, 8.15], [1.47, 6.967, 12.657], [5.41, 6.345, 6.014], [3.912, 7.051, 9.911], [6.736, 7.254, 5.705], [0.254, -0.027, 10.071], [0.376, 8.959, 7.756], [8.032, 5.595, 8.006], [9.531, 3.603, 8.566], [0.558, 3.048, 8.588], [3.46, 4.846, 8.587], [6.916, 9.828, 6.304], [6.353, 4.766, 12.21], [7.21, 3.32, 10.011], [0.179, 8.973, 6.157], [4.008, 6.889, 5.32], [3.392, 2.081, 8.608], [5.607, 4.732, 5.691], [1.181, 0.638, 13.145], [7.649, 8.38, 6.496], [3.836, 6.4, 8.464], [9.908, 4.815, 6.185], [5.872, 1.86, 6.041], [10.416, 1.401, 10.683], [5.21, 6.528, 7.613], [1.189, 8.19, 10.311], [10.166, 1.818, 15.475], [7.77, 8.082, 8.106], [4.479, 8.072, 11.004], [7.819, 9.032, 11.52], [9.162, 8.438, 5.858], [3.307, 0.58, 7.986], [7.897, 6.748, 9.077], [10.551, 1.425, 12.285], [2.603, 1.276, 12.786], [0.934, 4.253, 6.08], [7.277, 7.696, 14.167], [4.21, 3.451, 8.872], [7.434, 1.72, 9.727], [9.67, 1.062, 18.534], [1.006, 9.369, 9.2], [6.49, 9.883, 11.462], [0.987, 2.714, 5.458], [4.764, 3.767, 10.381], [1.383, 4.032, 7.609], [1.86, 5.415, 5.447], [4.829, 0.07, 7.734], [0.862, 2.655, 10.125], [8.932, 1.59, 10.209], [2.594, 0.757, 6.531], [7.766, 3.491, 6.526], [9.012, 6.895, 10.17], [0.278, 0.039, 5.651], [2.464, 6.873, 5.917], [5.401, 7.274, 12.128], [0.528, 1.597, 7.84], [1.667, 8.366, 11.864], [1.073, 1.298, 6.31], [6.679, -0.479, 16.778], [4.603, 4.325, 18.538], [8.752, 4.443, 20.095], [2.275, 7.784, 23.842], [0.805, 7.787, 22.448], [1.19, 4.902, 14.393], [8.775, 7.795, 22.241], [2.277, 0.782, 23.841], [8.81, 7.82, 20.126], [9.84, 9.486, 20.635], [6.788, 1.004, 19.491], [1.129, 9.536, 24.262], [9.616, 3.13, 14.758], [2.276, 4.28, 23.839], [10.193, 2.534, 22.726], [9.688, 2.604, 20.536], [7.53, 4.286, 23.826], [3.574, 6.033, 24.212], [4.939, 6.035, 22.736], [3.14, 0.73, 20.118], [3.573, 9.534, 24.217], [1.898, 0.964, 18.448], [5.418, 9.194, 10.383], [9.884, 4.391, 18.378], [8.776, 0.785, 22.244], [4.639, 2.548, 20.536], [0.808, 4.283, 22.443], [4.937, 9.534, 22.738], [3.255, 4.22, 20.155], [7.062, 3.951, 19.236], [4.004, 9.165, 17.02], [2.028, 2.479, 20.461], [3.522, 7.788, 22.256], [8.932, 5.754, 15.863], [10.07, 6.056, 20.527], [1.856, 4.2, 18.646], [4.435, 0.861, 18.363], [6.051, 7.786, 22.442], [4.94, 2.534, 22.735], [0.003, 4.557, 16.023], [7.566, 9.139, 19.359], [6.053, 0.783, 22.449], [4.992, 7.693, 18.871], [10.194, 6.035, 22.724], [3.365, 7.863, 20.174], [8.826, 6.038, 24.194], [6.383, 9.533, 24.26], [7.528, 7.786, 23.827], [8.779, 4.287, 22.241], [5.933, 5.855, 19.011], [1.129, 2.535, 24.262], [8.824, 9.538, 24.204], [3.525, 0.782, 22.255], [4.769, 9.651, 20.504], [0.619, 2.438, 18.869], [5.954, 3.161, 14.253], [7.531, 0.784, 23.832], [10.191, 9.538, 22.729], [3.573, 2.53, 24.211], [5.687, -0.849, 18.602], [8.653, 0.558, 20.036], [6.053, 4.286, 22.441], [6.384, 2.538, 24.257], [1.132, 6.032, 24.257], [4.741, 5.889, 20.647], [8.824, 2.536, 24.197], [0.893, 5.961, 18.809], [3.525, 4.281, 22.255], [5.718, 2.509, 18.726], [0.807, 0.786, 22.447], [6.385, 6.037, 24.255], [7.527, 6.22, 20.189], [9.512, 5.735, 12.872], [7.9, 6.925, 12.025], [2.687, 0.386, 16.563], [3.893, 3.83, 13.14], [1.039, 9.564, 12.751], [8.499, 7.394, 16.622], [8.964, 0.78, 15.853], [2.244, 6.077, 20.342], [2.782, 7.664, 16.562], [1.636, 8.968, 15.942], [6.948, 6.733, 17.382], [5.468, 7.943, 13.969], [2.217, 7.596, 18.382], [2.263, 9.478, 20.336], [6.702, 2.304, 16.932], [9.584, 7.274, 18.257], [4.402, 1.939, 13.396], [1.113, 6.062, 16.755], [0.738, 5.193, 12.635], [7.045, 0.997, 15.681], [3.256, 8.672, 11.855], [0.547, 2.546, 16.681], [0.834, 0.9, 14.731]]}, "notes_on_the_results": {"known_limit": "Where our DFT code holds a lanthanide's 4f shell in the core, it uses pslibrary's PAW files with an added f projector. That projector was set by agreement with VASP, so a repeat in VASP isn't wholly independent. "}, "run_times": ["melt and quench of 2 cells with the learned potential PET-MAD, 64 runs (167 atoms): 2,079 to 9,464 s each on 4 vCPUs (AMD EPYC, Intel Xeon).", "r²SCAN relaxation in our DFT code, 127 runs (167 atoms): 166 to 764 s each on 16 vCPUs (AMD EPYC, Intel Xeon).", "HSE06 single point in our DFT code, 4 runs (167 atoms): 463 to 773 s each on 16 vCPUs (AMD EPYC)."]}